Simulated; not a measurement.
{"formula": "Ca2PdAu", "space_group": "Fm-3m", "property": "Bader charges", "method": {"name": "r²SCAN, with Bader's analysis of the density", "program": "our DFT code", "known_error": "In our tests on over 100 crystals, our DFT code's and VASP's mean charges of an element differed by 0.01 e in the median, and by about 0.3 e at most, in perchlorates, where our DFT code's match a calculation with all the electrons."}, "notes": ["A Bader charge is not an oxidation state: in a salt it's usually smaller, and in an alloy it also counts how the atoms share the space.", "Our own script averages the atoms' charges, and gives any maximum of the density on a bond between two like atoms of a non-metal or metalloid to those atoms.", "Electrons between the atoms, as in an electride, count as an atom's unless the density has a maximum there.", "The values leave out spin–orbit coupling."], "caution": "The crystal's structure or ground state is in some doubt; see the notes after the results.", "structure": {"cell": {"a": 7.121}, "sites": [["Ca", "8c", 0.25, 0.25, 0.25], ["Pd", "4a", 0, 0, 0], ["Au", "4b", 0.5, 0.5, 0.5]], "relaxed_in": "r²SCAN", "starting_structure": "a calculated one from the Open Quantum Materials Database"}, "values": {"mean_charges_e": {"Ca": 1.36, "Pd": -1.32, "Au": -1.41}, "mean_basin_volumes_Å3": {"Ca": 13.7, "Pd": 30.3, "Au": 32.6}}, "ground_state": {"method": "r²SCAN", "program": "our DFT code", "energy_above_hull_meV_per_atom": 37, "magnetic_order": "none"}, "notes_on_the_results": {"notes": ["The remaining notes are on the crystal's structure and ground state.", "The crystal lies 37 meV per atom above another structure of this formula, one from Alexandria in space group P2_1/m."]}, "run_times": {"this_property": ["Our DFT code, r²SCAN single point with Bader charges (4 atoms, 13×13×13 k-mesh): 8 s on 4 vCPUs (AMD EPYC)."]}}